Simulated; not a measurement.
{"formula": "AmCm3V4O16", "space_group": "C222", "property": "relaxed structure and formation energy", "method": {"name": "r²SCAN", "program": "dft", "known_error": "On compounds of Pa to Cm in our tests, with or without rVV10, it missed over 50 measured formation enthalpies by 0.07 to 0.08 eV per atom and 147 volumes by 2.2% on average."}, "notes": ["DFT took every step of the relaxation. No distortion of lower symmetry was looked for, except any that an order of spins or orbitals brings, so the crystal may be unstable against one.", "The values with spin–orbit coupling rest on a further run, with no atom moved and the spins started along c. All the others leave it out. With Pa to Cm we haven't tested the coupling's effect on the formation energy against measurement, and it can differ much between functionals and between programs.", "The hull is built from a list of measured and predicted phases of these elements, in the same method. Most of those were relaxed by a learned potential and then loosely by DFT, which in a few left the potential's cell as it was.", "In our tests the cohesive energies of 22 transition metals missed by 0.4 eV per atom on average, and a compound carries its elements' errors in proportion.", "In our tests the cohesive energies of Th to Cm missed by up to 1 eV per atom.", "The density takes Am's mass number as 243.", "The density takes Cm's mass number as 247.", "A label such as Cm1 counts that element's sites, in the structure's order.", "Nearly all the compounds of Am and Cm from which the hull is built are copies of like elements' compounds, so a missing competing phase is likelier than usual.", "A partly filled 5f shell has several states in r²SCAN, and a calculation can end in one that is up to 0.1 eV per atom above the lowest, with another gap and another ranking of the magnetic orders. In our tests against measurement, r²SCAN bound trivalent americium too weakly, by about 0.8 eV for each Am atom, and tetravalent by 0.4. So it can make americium divalent where it really isn't.", "The moments on americium are the spins alone, without the orbital moment. In trivalent americium, the usual kind, the orbital moment cancels the spin, so americium may really have no moment.", "With spin–orbit coupling a gap in r²SCAN is usually too narrow, so it needn't be nearer the real one than the gap without.", "r²SCAN can choose the wrong magnetic order, or give one to a crystal that really has none."], "caution": "Some of these results are doubtful; see the notes after them.", "values": {"formation_energy_eV_per_atom": -3.132, "energy_above_hull_meV_per_atom": 0, "cohesive_energy_eV_per_atom": 6.37, "band_gap_eV": 0.67, "density_g_per_cm3": 7.01, "volume_Å3_per_atom": 14.26, "magnetic_order": "ferrimagnetic", "kind_of_order_is_decided_in_this_method": true, "net_moment_μB_per_formula_unit": 1.0, "formation_energy_with_spin_orbit_eV_per_atom": -3.128, "band_gap_with_spin_orbit_eV": 0.54, "dimensions_of_bonding": 3, "is_polar": false, "nearest_neighbours_Å": {"V–O": 1.71, "Am–O": 2.39, "Cm–O": 2.39}, "neighbours": {"Am": "8 O (4 at 2.39 and 4 at 2.50 Å)", "Cm1 and Cm2": "8 O at 2.39 to 2.50 Å [distorted CmO₈ triangular dodecahedron]", "V1, V2 and V3": "4 O at 1.71 Å [VO₄ tetrahedron, angles 101 to 114°]", "O1 and O3": "1 V at 1.71 Å, 1 Am at 2.39 to 2.50 Å and 1 Cm at 2.39 to 2.49 Å", "O2 and O4": "1 V at 1.71 Å and 2 Cm at 2.39 to 2.50 Å"}, "shortest_distances_of_other_pairs_Å": {"Am–V": 3.21, "Cm–V": 3.21, "V–V": 3.99, "Cm–Cm": 3.99, "Am–Cm": 3.99}, "lowest_mixture_of_other_formulas": [{"formula": "CmVO4", "space_group": "I4_1/amd", "share_of_atoms": 0.667, "formation_energy_eV_per_atom": -3.172, "structure_is_by_analogy": true}, {"formula": "Am3CmV4O16", "space_group": "C222", "share_of_atoms": 0.333, "formation_energy_eV_per_atom": -3.051, "structure_is_by_analogy": true}], "energy_above_that_mixture_meV_per_atom": 0}, "structure": {"cell": {"a": 6.415, "b": 10.354, "c": 10.305}, "sites": [["Am", "2a", 0, 0, 0], ["Cm", "2c", 0.5, 0, 0.5], ["Cm", "4k", 0.25, 0.25, 0.2502], ["V", "2b", 0, 0.5, 0], ["V", "2d", 0, 0, 0.5], ["V", "4k", 0.25, 0.25, 0.7503], ["O", "8l", 0.0795, 0.1605, 0.8412], ["O", "8l", 0.0815, 0.3407, 0.6595], ["O", "8l", 0.1691, 0.4104, 0.0915], ["O", "8l", 0.1692, 0.0904, 0.4093]], "relaxed_in": "r²SCAN", "before_relaxation": {"source": "a guess, made by putting other elements into another crystal's structure, with its cell estimated from like compounds, by learned potentials and a fit to DFT's volumes", "space_group": "C222", "cell": {"a": 6.457, "b": 10.353, "c": 10.352}, "sites": [["Am", "2a", 0, 0, 0], ["Cm", "2c", 0.5, 0, 0.5], ["Cm", "4k", 0.25, 0.25, 0.2518], ["V", "2b", 0, 0.5, 0], ["V", "2d", 0, 0, 0.5], ["V", "4k", 0.25, 0.25, 0.7462], ["O", "8l", 0.0752, 0.1606, 0.8376], ["O", "8l", 0.0765, 0.3423, 0.6561], ["O", "8l", 0.1713, 0.408, 0.092], ["O", "8l", 0.1731, 0.0914, 0.4086]]}}, "notes_on_the_results": {"notes": ["Through its 8 O, Am shares edges with 4 Cm and 2 V, and corners with 4 V. Through its 8 O, Cm1 shares edges with 4 Cm and 2 V, and corners with 4 V. Through its 8 O, Cm2 shares edges with 2 Am, 2 Cm and 2 V, and corners with 4 V. Through its 4 O, V1 shares edges with 2 Am, and corners with 4 Cm. Through its 4 O, V2 shares edges with 2 Cm, and corners with 4 Cm. Through its 4 O, V3 shares edges with 2 Cm, and corners with 2 Am and 2 Cm.", "The formation energy is relative to distorted double hcp Am (antiferromagnetic in r²SCAN, unlike the real metal), antiferromagnetic distorted double hcp Cm, bcc V and O₂ molecules.", "Another structure of this formula, one built by analogy with a form of SrCe₃V₄O₁₆, in space group P-4m2, lies 2 meV per atom above the crystal, which counts as a tie, and has nearly the same volume.", "The relaxed crystal is itself among the listed phases, one built by analogy with a form of Gd₃YV₄O₁₆.", "Americium and curium have no stable isotopes, so this crystal is radioactive.", "Whether the band gap is direct is left open, since the calculated cell is nearly 2 copies of a smaller one, whose bands it folds together. r²SCAN puts the filled 5f levels of americium too high and the empty ones too low, so the real gap may be much wider than r²SCAN's, as it was by 1.5 to 2 eV in our tests of three dioxides.", "Spin–orbit coupling changes the gap by at most a third, and on average narrows the direct gaps by under a third of the least one, so the bands are taken not to be inverted by it."]}, "run_times": {"relaxation_and_ground_state": ["r²SCAN single point, 5 runs (24 atoms, 32 k-points, spin-polarised): from 80 s to 1.9 min (light settings) on 4 vCPUs, summing to 8.3 min.", "r²SCAN single point, 12 runs (spin-polarised): from 14 s (24 atoms, 32 k-points, light settings) to 92 s (48 atoms, 16 k-points, light settings) on 16 vCPUs, summing to 13 min.", "r²SCAN relaxation (24 atoms, 48 k-points, spin-polarised, 6 steps): 2.9 min on 16 vCPUs (Intel Xeon).", "r²SCAN single point with band energies, 3 runs (24 atoms, spin-polarised): from 24 s (32 k-points, bands at 16 k-points) to 2.9 min (108 k-points, bands at 19 k-points) on 16 vCPUs, summing to 4.6 min.", "r²SCAN+SOC single point with band energies, 2 runs (24 atoms, 32 k-points): 3.2 min (bands at 16 k-points) and 30 min (with a search for the band edges over many further k-points) on 16 vCPUs (Intel Xeon).", "Together these used 15 vCPU-hours."]}}